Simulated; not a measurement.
{"formula": "Sr3In4Pb", "space_group": "Cmcm", "property": "surface energy and work function", "of": {"face": "(0 0 1)", "termination": "half a plane of SrPb, with Sr at 2.36 Å beneath it as cut"}, "method": {"name": "r²SCAN on a slab", "program": "dft", "known_error": "In our r²SCAN tests, work functions were 0.2 eV too low on average and up to 0.7 (37 faces of 16 crystals), and five elements' mean surface energies within 21% of measurement; compounds' are untested."}, "notes": ["The surface stress is rough: in our test on one face of a metal, it went from 0.8 to 1.9 N/m with the mesh and the thickness.", "The cut leaves half of one plane on each side, and a face that ends in a whole plane can have very different values.", "The cut breaks 9.9 Sr–In (3.59 to 3.71 Å), 9.9 Sr–Pb (3.55 to 3.57 Å), 9.9 Sr–Sr (3.99 to 4.42 Å) and 3.3 In–Pb (3.03 Å) bonds per nm², for the two new faces together.", "The slab is bare and stoichiometric. A learned potential (PET-OMat) chose its cut and starting positions, from which r²SCAN relaxed it. A reconstruction may have been missed, and no other thickness was tried.", "The values leave out spin–orbit coupling."], "values": {"surface_energy_J_per_m2": 0.66, "work_function_eV": 3.08, "tensile_surface_stress_averaged_over_directions_N_per_m": 0.9, "outer_atoms_move_out_from_slab_middle_A": {"Sr": -0.05, "Pb": -0.11}}, "structure": {"cell": {"a": 5.126, "b": 11.876, "c": 16.624}, "sites": [["Sr", "4c", 0, 0.1365, 0.25], ["Sr", "8f", 0, 0.4071, 0.1079], ["In", "8f", 0, 0.115, 0.0347], ["In", "8f", 0, 0.2941, 0.5968], ["Pb", "4c", 0, 0.8438, 0.25]], "relaxed_in": "r²SCAN", "starting_structure": "a calculated one from the Materials Project", "slab": {"atoms": 32, "thickness_A": 16.6, "surface_cell": {"a": 6.47, "b": 9.72, "gamma": 75.7}}}, "ground_state": {"method": "r²SCAN", "program": "dft", "energy_above_hull_meV_per_atom": 14, "magnetic_order": "none"}, "notes_on_the_results": {"notes": ["Another cut of this face gives 0.55 J/m², as the mean of its two sides."]}, "run_times": {"this_property": ["The learned potential PET-OMat, first guess at the structure, which DFT may not use (16 atoms): 7 s on 4 vCPUs (Intel Xeon).", "The learned potential PET-OMat, screening and relaxations of candidate slabs, 3 runs (at most 112 atoms): from 26 s (1 face) to 4.6 min (14 faces) on 16 vCPUs, summing to 5.6 min.", "r²SCAN relaxation in a fixed cell, 4 runs (cell with vacuum, 5 steps): from 43 s (32 atoms, 24 k-points) to 74 s (64 atoms, 12 k-points) on 16 vCPUs (AMD EPYC), summing to 3.9 min.", "r²SCAN single point, 8 runs: from 23 s (16 atoms, 484 k-points) to 1.9 min (16 atoms, 520 k-points) on 16 vCPUs (AMD EPYC), summing to 7.4 min.", "Together these used 4.5 vCPU-hours.", "These runs were for 4 cuts of its faces together."]}}